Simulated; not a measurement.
{"formula": "CaFeB14", "space_group": "Imma", "property": "effective masses", "method": {"name": "r²SCAN without spin–orbit coupling or phonons, as the bare bands' conductivity masses, averaged over each edge's carriers at 300 K", "program": "The DFT code and BoltzTraP2 26.3.1", "known_error": "We have no test on magnets or on bands as narrow as its holes', whose masses depend strongly on the functional, and whose real carriers often hop as small polarons."}, "notes": ["A carrier's mass is the harmonic mean over directions.", "The distance to the next band is the least at one k-point, among the states within 0.1 eV of the edge.", "The moments are held in their order, which a real crystal may have lost at 300 K. Another order, even of nearly the same energy, can halve or double a heavy mass.", "The remaining notes are on the crystal's structure and ground state.", "r²SCAN puts the magnetic metals Cr, Fe and Co too low in energy beside many of their compounds, so one that has been made can seem unstable, most of all where that element is among its competing phases.", "In an intermetallic compound, boride, carbide or silicide of a transition metal, the gap in r²SCAN can be too wide as well as too narrow.", "r²SCAN can choose the wrong magnetic order, or give one to a crystal that really has none."], "caution": "Some of these results are doubtful; see the notes after them.", "structure": {"cell": {"a": 5.861, "b": 10.522, "c": 8.281}, "sites": [["Ca", "4e", 0, 0.25, 0.64], ["Fe", "4c", 0.25, 0.25, 0.25], ["B", "8h", 0, 0.0876, 0.1671], ["B", "8h", 0, 0.1402, 0.3716], ["B", "8h", 0, 0.1659, 0.9664], ["B", "16j", 0.1597, 0.0584, 0.8384], ["B", "16j", 0.2481, 0.0792, 0.0453]], "relaxed_in": "r²SCAN", "starting_structure": "a calculated one from the Alexandria database"}, "values": {"electron_mass_mₑ": 0.47, "electron_masses_by_direction_mₑ": {"along b": 0.34, "along c": 0.47, "along a": 0.76}, "electron_density_of_states_mass_mₑ": 0.85, "effective_density_of_conduction_states_at_300_K_per_cm3": 2e+19, "distance_to_the_next_conduction_band_of_its_spin_eV": 0.0, "hole_mass_mₑ": 6.1, "hole_masses_by_direction_mₑ": {"along a": 3.9, "along c": 6.0, "along b": 14}, "hole_density_of_states_mass_mₑ": 8.4, "effective_density_of_valence_states_at_300_K_per_cm3": 6.1e+20, "distance_to_the_next_valence_band_of_its_spin_eV": 0.0}, "ground_state": {"method": "r²SCAN", "program": "dft", "energy_above_hull_meV_per_atom": 53, "magnetic_order": "antiferromagnetic"}, "notes_on_the_results": {"notes": ["Two bands of one spin meet at the conduction bottom, to within 5 meV.", "Two bands of one spin meet at the valence top, to within 5 meV.", "The gap of these bands, 0.47 eV, is well under HSE06's, 1.44, but HSE06 can overstate the gaps of such compounds, so either may be the nearer.", "The real crystal may be a metal, without these band edges.", "The magnetic cell is twice as large as the crystal's primitive cell. That folds the bands, so the next band can be the same one, brought from another wavevector."]}, "run_times": {"this_property": ["r²SCAN single point with band energies, 7 runs (64 atoms, 80 k-points, spin-polarised): from 30 s (bands at 1 k-point) to 3.3 min (bands at 320 k-points) on 16 vCPUs (Intel Xeon), summing to 13 min.", "BoltzTraP2, band interpolation and Boltzmann transport (64 atoms, 14 bands, 598 irreducible k-points): 12 s on 4 vCPUs (AMD EPYC).", "Together these used 3.5 vCPU-hours."]}}